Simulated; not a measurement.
{"formula": "BaCaGaGeN", "space_group": "P2_1/m", "property": "dielectric response", "method": {"name": "r²SCAN perturbation theory, at 0 K", "program": "dft", "known_error": "In our tests against measurements, in r²SCAN, electronic permittivities were typically 5% off (81 crystals)."}, "notes": ["HSE06, or a U, can also open a gap in a crystal that is really a metal, and an insulator's response then doesn't apply to it."], "caution": "Some of these results are doubtful; see the notes after them.", "values": {"static_permittivity": null, "electronic_permittivity": null, "ionic_permittivity": null, "refractive_index": null, "principal_refractive_indices": null, "birefringence": null, "reflectance_below_the_gap": null, "electronic_polarisability_Å3_per_formula_unit": null, "static_permittivity_tensor": null, "electronic_permittivity_tensor": null, "born_charges_e": null, "infrared_active_frequencies_cm-1": null, "permittivity_that_each_adds": null, "other_optical_frequencies_cm-1": null, "highest_polar_longitudinal_frequency_cm-1": null}, "structure": {"cell": {"a": 6.963, "b": 4.037, "c": 8.703, "beta": 108.2}, "sites": [["Ba", "2e", 0.2128, 0.25, 0.4625], ["Ca", "2e", 0.1743, 0.25, 0.8783], ["Ga", "2e", 0.5385, 0.25, 0.2136], ["Ge", "2e", 0.6725, 0.25, 0.8224], ["N", "2e", 0.8237, 0.25, 0.3041]], "relaxed_in": "r²SCAN", "starting_structure": "a calculated one from the Open Quantum Materials Database"}, "ground_state": {"method": "r²SCAN", "program": "dft", "energy_above_hull_meV_per_atom": 61, "magnetic_order": "none"}, "notes_on_the_results": {"notes": ["No permittivity is given. In r²SCAN the crystal has no gap, so it screens a steady field completely.", "The crystal has no gap in r²SCAN, and a separate run found one of 0.29 eV in HSE06.", "The remaining notes are on the crystal's structure and ground state.", "The ground state's bands, in r²SCAN, touch or overlap only slightly, and that functional can close a real gap."]}}